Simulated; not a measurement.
{"formula": "Ba2InPaO6", "space_group": "Fm-3m", "property": "Bader charges", "method": {"name": "r²SCAN, with Bader's analysis of the density", "program": "our DFT code", "known_error": "In our tests on over 100 crystals, our DFT code's and VASP's mean charges of an element differed by 0.01 e in the median, and by about 0.3 e at most, in perchlorates, where our DFT code's match a calculation with all the electrons."}, "notes": ["A Bader charge is not an oxidation state: in a salt it's usually smaller, and in an alloy it also counts how the atoms share the space.", "Our own script averages the atoms' charges, and gives any maximum of the density on a bond between two like atoms of a non-metal or metalloid to those atoms.", "The values leave out spin–orbit coupling.", "The remaining notes are on the crystal's structure and ground state.", "Few compounds of Pa have been made, so a missing competing phase is likelier than usual.", "Where empty 5f levels set the gap, that in r²SCAN can be far narrower than a hybrid functional's, and we haven't tested it against measurement.", "With spin–orbit coupling a gap in r²SCAN is usually too narrow, so it needn't be nearer the real one than the gap without."], "values": {"mean_charges_e": {"Ba": 1.6, "In": 1.96, "Pa": 2.88, "O": -1.34}, "mean_basin_volumes_Å3": {"Ba": 24.0, "In": 11.2, "Pa": 14.9, "O": 14.5}}, "structure": {"cell": {"a": 8.638}, "sites": [["Ba", "8c", 0.25, 0.25, 0.25], ["In", "4a", 0, 0, 0], ["Pa", "4b", 0.5, 0.5, 0.5], ["O", "24e", 0.2499, 0, 0]], "relaxed_in": "r²SCAN", "starting_structure": "a calculated one from the Alexandria database"}, "ground_state": {"method": "r²SCAN", "program": "our DFT code", "energy_above_hull_meV_per_atom": 0, "magnetic_order": "none"}, "run_times": {"this_property": ["Our DFT code, r²SCAN single point with Bader charges (10 atoms, 6×6×6 k-mesh): 12 s on 4 vCPUs (Intel Xeon)."]}}